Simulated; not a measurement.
{"formula": "Sc6AsO12", "space_group": "R-3", "property": "surface energy and work function", "of": {"face": "(2 1 -3 4)", "termination": "ScO3, with Sc4AsO6 at 0.28 Å beneath it as cut"}, "method": {"name": "r²SCAN on a slab", "program": "dft", "known_error": "In our r²SCAN tests on four faces of Fe and Ni, work functions were 0.25 to 1.0 eV too low, and Fe's mean surface energy matched measurement; other magnets' are untested."}, "notes": ["The slab was started in the crystal's magnetic order, and no other was tried at the face.", "The surface stress is rough: in our test on one face of a metal, it went from 0.8 to 1.9 N/m with the mesh and the thickness.", "The cut breaks 18.6 Sc–O (2.03 to 2.41 Å) and 1.7 As–O (1.84 Å) bonds per nm², for the two new faces together.", "The slab is bare and stoichiometric. A learned potential (PET-OMat) chose its cut and starting positions, from which r²SCAN relaxed it. A reconstruction may have been missed, and no other thickness was tried.", "The remaining notes are on the crystal's structure and ground state.", "r²SCAN can give a metal moments that are too large, or that the real one lacks, and can choose the wrong order."], "caution": "Some of these results are doubtful; see the notes after them.", "structure": {"cell": {"a": 9.1, "c": 8.654}, "sites": [["Sc", "18f", 0.0471, 0.2598, 0.6485], ["As", "3a", 0, 0, 0], ["O", "18f", 0.0319, 0.2208, 0.3989], ["O", "18f", 0.0398, 0.1886, 0.8877]], "relaxed_in": "r²SCAN", "starting_structure": "a calculated one from the Alexandria database", "slab": {"atoms": 114, "thickness_A": 10.5, "surface_cell": {"a": 5.99, "b": 19.8, "gamma": 95.3}}}, "values": {"surface_energy_J_per_m2": 0.96, "work_function_eV": null, "tensile_surface_stress_averaged_over_directions_N_per_m": 0.7, "outer_atoms_move_out_from_slab_middle_A": {"O": {"least": -0.02, "greatest": 0.39}, "Sc": -0.19}}, "ground_state": {"method": "r²SCAN", "program": "dft", "energy_above_hull_meV_per_atom": 63, "magnetic_order": "ferromagnetic"}, "notes_on_the_results": {"notes": ["The crystal has next to no gap, but the slab has one of 0.83 eV, and its Fermi level is taken at the middle of that. So its levels are unreliable, and aren't given as values.", "By its gap, even the slab's middle seems to have lost the crystal's carriers. So the surface energy and stress may depend on the slab's thickness, and needn't be a thick crystal's.", "Relaxing forms new O–O bonds of 1.49 Å.", "The remaining notes are on the crystal's structure and ground state.", "The ground state's Fermi level lies about 0.1 eV below a gap of about 4.2 eV, with 1 hole between them for every 19 atoms. The crystal's carriers and moments are those of holes in its anions' p bands. A functional without exact exchange spreads such holes too far, and so can a hybrid on the same symmetric structure. A real crystal would probably trap them, on single anions or in bonds between two, and not be a magnetic metal."]}, "run_times": {"this_property": ["The learned potential PET-OMat, first guess at the structure, which DFT may not use (19 atoms): 8 s on 4 vCPUs (AMD EPYC).", "The learned potential PET-OMat, screening and relaxations of candidate slabs, 6 runs: from 7 s (at most 96 atoms) to 4.9 min (at most 96 atoms, 12 faces) on 16 vCPUs, summing to 11 min.", "r²SCAN relaxation in a fixed cell, 3 runs (spin-polarised, cell with vacuum): from 7.1 min (76 atoms, 21 k-points, 11 steps) to 11 min (114 atoms, 15 k-points, 19 steps) on 16 vCPUs, summing to 27 min.", "r²SCAN single point, 6 runs (spin-polarised): from 1.7 min (19 atoms, 1,200 k-points) to 9.1 min (114 atoms, 30 k-points, cell with vacuum) on 16 vCPUs, summing to 28 min.", "r²SCAN single point with band energies, 3 runs (spin-polarised, cell with vacuum): from 3.6 min (76 atoms, 50 k-points, bands at 22 k-points) to 15 min (114 atoms, 28 k-points, bands at 17 k-points) on 16 vCPUs, summing to 23 min.", "Together these used 24 vCPU-hours.", "These runs were for 3 cuts of its faces together."]}}